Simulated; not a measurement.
{"formula": "LiNbO3", "space_group": "R3c", "property": "orbital make-up of the electronic states", "method": {"name": "r²SCAN, with Löwdin's projections of the states", "program": "our DFT code", "known_error": "In our tests on 61 crystals, our DFT code and VASP agreed within 0.05 eV on a centre and 1 point on a share nine times in ten, but another choice of orbitals often changes a share by 10 to 60% of itself, and typically moves a centre by 0.1 eV, or by 0.3 for an early metal's d and 0.7 for a metal's p."}, "notes": ["Our DFT code projects the states on free atoms' orbitals, made orthogonal by Löwdin's method, and our own script averages over energy, so counts and shares are approximate.", "A shell's centre is the mean energy of the middle 80% of its filled states, over all its element's atoms, and its marks are the means around their 10% and 90% points. Its count includes its share of the bonds, so a formally empty shell has one too.", "What a shell has below the lowest energy that is counted, as in the 2s bands of N, O and F, is left out, so its count can be short.", "Energies are from the valence-band top, and states are counted down to −12 eV. A shell may have gaps between its marks, so its centre is a mean and needn't be a level. Weight in a distant band can pull a mark far out, and the centre too.", "The shares of the highest filled and the lowest empty state are means over any states that are degenerate with them. Those within 0.3 eV can differ, since a flatter band nearby can outweigh that state.", "The rest of the states lies in shells that aren't named, such as most elements' outer s, or in no orbital, as between the atoms. Most metals' empty p shells aren't projected on, so their neighbours' counts and shares take in part of that weight.", "The remaining notes are on the crystal's structure and ground state.", "In a wide-gap oxide of Ti, V, Nb, Ta, Mo or W, the gap in r²SCAN is typically 0 to 15% below the measured edge of absorption, by our tests."], "values": {"filled_shells": {"Nb 4d": {"electrons_per_atom": 2.5, "centre_eV": -3.25, "lower_mark_eV": -4.5, "upper_mark_eV": -1.3}, "O 2p": {"electrons_per_atom": 4.9, "centre_eV": -1.82, "lower_mark_eV": -4.1, "upper_mark_eV": -0.3}}, "shares_within_0.3_eV_of_the_valence_band_top_percent": {"O 2p": 97, "Nb 4d": 1, "the rest": 2}, "shares_within_0.3_eV_of_the_conduction_band_bottom_percent": {"Nb 4d": 81, "O 2p": 15, "the rest": 4}, "shares_of_the_highest_filled_state_percent": {"O 2p": 99, "the rest": 1}, "shares_of_the_lowest_empty_state_percent": {"Nb 4d": 83, "O 2p": 12, "the rest": 5}}, "structure": {"cell": {"a": 5.138, "c": 13.885}, "sites": [["Li", "6a", 0, 0, 0], ["Nb", "6a", 0, 0, 0.218], ["O", "18b", 0.0448, 0.3436, 0.281]], "relaxed_in": "r²SCAN", "starting_structure": "a calculated one from the Materials Project"}, "ground_state": {"method": "r²SCAN", "program": "our DFT code", "energy_above_hull_meV_per_atom": 0, "magnetic_order": "none"}, "notes_on_the_results": {"notes": ["The remaining notes are on the crystal's structure and ground state.", "The crystal's relaxation began in space group P1 with 50 atoms in the primitive cell, and ended within 0.03 Å of the higher symmetry of space group R3c."]}, "run_times": {"this_property": ["Our DFT code, r²SCAN single point with density of states (10 atoms, 6×6×6 k-mesh, 13×13×13 k-mesh for the density of states): 13 s on 16 vCPUs (AMD EPYC)."]}}